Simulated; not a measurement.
{"formula": "NaMn5Br12", "space_group": "C2/m", "property": "relaxed structure and formation energy", "method": {"name": "r²SCAN+U+rVV10 (U = 1.7 eV on Mn)", "program": "dft", "known_error": "On oxides and halides with a U in our tests, it missed measured formation enthalpies by 0.03 eV per atom and volumes by 2% on average. Its competing phases and elements may have used any of our builds. Put on one zero, their energies agreed within 0.13 meV per atom in nine of ten, but about one magnetic run in fifty ended in another state."}, "notes": ["A learned potential took the relaxation's first steps, and DFT finished it. No distortion of lower symmetry was looked for, except any that an order of spins or orbitals brings, so the crystal may be unstable against one.", "The hull is built from a list of measured and predicted phases of these elements, in the same method. Most of those were relaxed by a learned potential and then loosely by DFT, which in a few left the potential's cell as it was.", "The energies of the metals with a U, and of O₂, F₂ and Cl₂, each have a shift that is fitted to measured formation enthalpies.", "A label such as Mn1 counts that element's sites, in the structure's order.", "The formation energy is relative to bcc Na, Mn's fitted energy and solid Br₂.", "Our list of phases has no other structure of this formula, so none was compared.", "In our tests on five chlorides and bromides, the gap in r²SCAN with a U was up to 1.5 eV too narrow.", "r²SCAN+U+rVV10 can choose the wrong magnetic order, or give one to a crystal that really has none."], "caution": "Some of these results are doubtful; see the notes after them.", "values": {"formation_energy_eV_per_atom": -1.227, "energy_above_hull_meV_per_atom": 23, "band_gap_eV": 0.2, "density_g_per_cm3": 4.28, "volume_Å3_per_atom": 27.08, "magnetic_order": "antiferromagnetic", "kind_of_order_is_decided_in_this_method": false, "net_moment_μB_per_formula_unit": 0.0, "dimensions_of_bonding": 2, "is_polar": false, "nearest_neighbours_Å": {"Mn–Br": 2.59, "Na–Br": 2.85}, "neighbours": {"Na": "6 Br (2 at 2.85 and 4 at 2.89 Å) [NaBr₆ octahedron, angles 86 to 94°]", "Mn1 and Mn3": "6 Br at 2.69 to 2.71 Å [MnBr₆ octahedron]", "Mn2": "6 Br (2 at 2.59, 2 at 2.65 and 2 at 2.68 Å) [MnBr₆ octahedron, angles 85 to 96°]", "Br1 and Br3": "3 Mn at 2.69 to 2.71 Å", "Br2 and Br4": "2 Mn at 2.59 to 2.68 Å and 1 Na at 2.85 to 2.89 Å"}, "shortest_distances_of_other_pairs_Å": {"Mn–Mn": 3.85, "Na–Mn": 3.85}, "lowest_mixture_of_other_formulas": [{"formula": "MnBr2", "space_group": "P-3m1", "share_of_atoms": 0.833, "formation_energy_eV_per_atom": -1.259, "structure_is_from": "the Materials Project"}, {"formula": "NaBr", "space_group": "Fm-3m", "share_of_atoms": 0.111, "formation_energy_eV_per_atom": -1.8, "structure_is_from": "the Materials Project"}, {"formula": "Br2", "share_of_atoms": 0.056}], "energy_above_that_mixture_meV_per_atom": 23}, "structure": {"cell": {"a": 6.677, "b": 11.695, "c": 12.656, "beta": 80.54}, "sites": [["Na", "2a", 0, 0, 0], ["Mn", "2d", 0, 0.5, 0.5], ["Mn", "4g", 0, 0.3353, 0], ["Mn", "4h", 0, 0.1662, 0.5], ["Br", "4i", 0.1283, 0, 0.6221], ["Br", "4i", 0.3196, 0, 0.1243], ["Br", "8j", 0.1292, 0.3334, 0.6204], ["Br", "8j", 0.2262, 0.18, 0.8781]], "relaxed_in": "r²SCAN+U+rVV10 (U = 1.7 eV on Mn)", "before_relaxation": {"source": "a calculated one from the Alexandria database", "space_group": "C2/m", "cell": {"a": 6.723, "b": 11.78, "c": 14.008, "beta": 90.08}, "sites": [["Na", "2a", 0, 0, 0], ["Mn", "2d", 0, 0.5, 0.5], ["Mn", "4g", 0, 0.3354, 0], ["Mn", "4h", 0, 0.1657, 0.5], ["Br", "4i", 0.1661, 0, 0.6077], ["Br", "4i", 0.3677, 0, 0.1104], ["Br", "8j", 0.1686, 0.3329, 0.6065], ["Br", "8j", 0.1919, 0.1842, 0.8918]]}}, "notes_on_the_results": {"notes": ["Through its 6 Br, Na shares edges with 6 Mn. Through their 6 Br, Mn1 and Mn3 each share edges with 6 Mn. Through its 6 Br, Mn2 shares edges with 3 Na and 3 Mn.", "The strongest bonds, judged by their lengths, form layers, and the shortest contact between those is Br–Br at 3.84 Å.", "The magnetic order is undecided, since the lowest states are too close to rank with confidence.", "The gap depends on the order: in r²SCAN+U+rVV10 and on the same k-points, another state, with a net moment of 24.0 μB per formula unit, has no gap.", "In its magnetic order, a distortion strains the crystal by up to 1.2% and shifts atoms by up to 0.06 Å, which is averaged out in the structure that is given. Before that averaging, Mn2 has 6 Br at 2.56 to 2.75 Å.", "Occupations of the d shells' natural orbitals, out of 1 for each spin, with U = 1.7 eV on Mn: Mn1, majority 1.00 × 5 and minority 0.10 × 2, 0.02 × 3; Mn2, majority 1.00 × 4, 0.88 and minority 0.15, 0.12, 0.04, 0.03 × 2; Mn3, majority 1.00 × 5 and minority 0.10 × 2, 0.02 × 3.", "The electrons with a U may settle in several states, and this is the lowest that a search found in this cell.", "Whether the band gap is direct is left open, since the calculated cell, of 36 atoms, is nearly 6 copies of a smaller one, whose bands it folds together."]}, "run_times": {"relaxation_and_ground_state": ["The learned potential PET-OMat, first guess at the structure, which DFT may not use (18 atoms): 7 s on 4 vCPUs (Intel Xeon).", "r²SCAN+U+rVV10 single point, 2 runs (18 atoms, 16 k-points, spin-polarised): 14 to 34 s each on 4 vCPUs.", "r²SCAN+U+rVV10 search for the lowest filling of the orbitals (18 atoms, 9 k-points, spin-polarised, light settings): 3.0 min on 4 vCPUs (Intel Xeon 6975P-C).", "r²SCAN+U+rVV10 search for the lowest filling of the orbitals, 2 runs (spin-polarised, light settings): 47 s (36 atoms, 4 k-points) and 50 s (18 atoms, 12 k-points) on 16 vCPUs.", "r²SCAN+U+rVV10 relaxation, 3 runs (18 atoms, spin-polarised): from 21 s (105 k-points, 2 steps) to 36 s (75 k-points, 9 steps) on 16 vCPUs (AMD EPYC), summing to 87 s.", "r²SCAN+U+rVV10 relaxation, 3 runs (spin-polarised): from 5 s (18 atoms, 256 k-points, 2 steps) to 11 s (72 atoms, 24 k-points, 8 steps) on one H100 GPU, summing to 26 s.", "r²SCAN+U+rVV10 single point, 49 runs (spin-polarised): from 8 s (18 atoms, 60 k-points, light settings) to 87 s (36 atoms, 54 k-points, light settings) on 16 vCPUs, summing to 21 min.", "r²SCAN+U+rVV10 relaxation, 5 runs (spin-polarised): from 33 s (18 atoms, 60 k-points, 5 steps) to 7.3 min (36 atoms, 128 k-points, 2 steps) on 16 vCPUs, summing to 14 min.", "r²SCAN+U+rVV10 single point with band energies, 2 runs (36 atoms, 128 k-points, spin-polarised): 5.5 min (bands at 110 k-points) and 5.9 min (bands at 62 k-points) on 16 vCPUs (Intel Xeon).", "Together these used 14 vCPU-hours and 26 s of an H100."]}}